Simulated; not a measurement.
{"material": "amorphous SiO₂/largely crystalline HfO₂ with an oxide layer of 50% Ga and 50% Nb", "family": "dipole layers between amorphous silica and largely crystalline hafnia", "design": {"dopant": "Ga", "codopant": "Nb", "share": 50}, "added_cations_1e14_per_cm2": {"Ga": 3.63, "Nb": 3.63}, "method": "Learned potentials made this structure. NEP89 quenched the two films, and PET-MAD relaxed them, and then, with every mass set to 25 u, melted the middle of the stack at 5000 K, held it at 3200 K for 4.5 ps, cooled it to 1400 K in 9 ps and then to 100 K, and relaxed it. r²SCAN at 500 eV (PAW, Γ point, dipole correction) then relaxed it for up to 12 steps, towards 0.12 eV/Å. Atoms tagged 0 stayed where the potentials put them, and those tagged 2 moved as one body. The undoped stacks' and crystalline oxides' values were calculated beforehand in the DFT code, with the same PAW files. A threshold shift is the vacuum step of a blank, which is the same stack with a layer of HfO₂, less this stack's.", "check_against_measurements": "This method missed its check: for six elements, differences between mean shifts were 0.32 V off, where 0.25 was allowed and predicting no change gives 0.44. That supports a large change's direction, and not its size. The other quantities are unchecked. No measured shift was compared for Ga. No measured shift was compared for Nb.", "limits": "There is no silicon channel, gate metal or fixed charge, and the layer was put at the interface by hand. The potentials have no explicit long-range electrostatics. PET-MAD's energies favour large dipoles more than r²SCAN's do, so it probably exaggerates differences between layers. The slab's free faces can set its gap. The melt's height is fixed by an assumed volume for each oxide, which the added thickness mostly repeats.", "note": "This is one small glass. Its step scatters from glass to glass by 0.6 to 1.2 V, depending on the layer, so only the mean of many is a prediction. A state's shares are as the DFT code divides it among the atoms, and another division would give other shares.", "zero_of_the_shifts": "The blank only adds HfO₂ to HfO₂, which should shift nothing, yet its vacuum step lies 0.26 ± 0.05 V from that of the stack with no layer, for an unknown cause. So the zero of these shifts is unsure by about that much, and those from the blank were mostly more negative than the measured ones. This layer's mean shift is negative from the blank and positive from the stack with no layer, so the calculation doesn't show which way it moves a threshold.", "threshold_shift_of_all_cells_V": {"mean": -0.053, "standard_error": 0.07, "cells": 127, "mean_from_the_stack_with_no_layer": 0.209}, "r2SCAN": {"vacuum_step_hafnia_less_silica_eV": -1.552, "slab_gap_eV": 3.858, "highest_filled_state_shares": {"Si": 0.0, "O": 0.94, "Hf": 0.06, "Ga": 0.0, "Nb": 0.0}, "lowest_empty_state_shares": {"Si": 0.01, "O": 0.33, "Hf": 0.08, "Ga": 0.01, "Nb": 0.57}, "threshold_shift_V": -0.3, "largest_force_left_eV_per_angstrom": 0.114, "dopants": {"Ga": {"effective_coordination_number": 3.9, "oxygen_bond_angstrom": 1.847, "share_of_its_oxygens_on_Si": 0.31, "share_of_its_oxygens_on_Hf": 0.38}, "Nb": {"effective_coordination_number": 4.44, "oxygen_bond_angstrom": 1.913, "share_of_its_oxygens_on_Si": 0.21, "share_of_its_oxygens_on_Hf": 0.53}}, "Si_O_Si_bridges": 44, "oxygens_on_one_Si": 8, "O_O_bonds": 0}, "structure_from_the_learned_potentials": {"cell_angstrom": [10.5, 10.5, 29.0], "elements": "Si Si Si O O O O O Si O O O O O O O O O Si O Si O O O Si O O O O O Si O Si O O Si Si O Si Si Si O O O Si O O O Si O O Si O Si Si O O O O O O O O Si O O O Si Si O Si Si Hf O O Hf Hf O Hf O O O O O O Hf O Hf O Hf Hf O O Hf Hf O O O O Hf O O Hf O O O O Hf Hf Hf O Hf O O O O O Hf O O O O O Hf O Hf Hf O Hf O O O Hf O Hf O O O O O Hf O O O Ga O Ga O O Ga O Nb O O O O O O O O O Nb O Nb O Nb O Ga", "tags": "101000110010010110110100101010110101100011110110011011010001100101011000122122212221121222221212122211121121112211112121112121221111222221211121111111111111111111111111", "positions_angstrom": [[4.657, 8.216, 11.276], [5.356, 6.507, 5.793], [5.508, 1.668, 9.106], [4.18, 5.397, 5.632], [1.628, 4.806, 5.561], [1.114, 8.47, 7.727], [4.688, 2.494, 10.214], [7.936, 8.452, 19.29], [8.049, 5.33, 6.005], [6.78, 2.412, 8.458], [10.074, 0.376, 12.588], [6.089, 2.103, 5.941], [2.906, 4.525, 7.857], [1.87, 1.502, 13.331], [0.042, 10.028, 5.929], [7.9, 3.647, 11.603], [5.013, 7.306, 12.58], [6.75, 5.894, 5.2], [3.083, 5.576, 9.076], [4.974, 9.75, 11.725], [1.043, 8.726, 6.135], [5.366, 7.942, 9.818], [2.514, 9.02, 5.576], [9.442, 9.755, 8.261], [0.418, 1.965, 9.374], [4.476, 9.098, 7.479], [3.086, 7.932, 11.008], [7.927, 3.803, 6.514], [2.062, 9.89, 12.271], [8.487, 1.21, 6.71], [9.151, 3.786, 10.62], [1.096, 1.134, 10.596], [0.017, 8.71, 8.885], [0.021, 4.137, 11.489], [3.513, 2.834, 5.92], [1.066, 0.695, 12.154], [6.781, 3.01, 12.582], [0.571, 7.324, 5.475], [4.574, 1.642, 6.293], [4.758, 7.742, 8.313], [4.311, 3.808, 11.077], [9.408, 2.376, 9.841], [6.18, 0.387, 9.802], [6.563, 1.424, 12.258], [0.358, 5.767, 5.914], [1.32, 3.288, 9.399], [0.765, 9.009, 10.267], [5.62, 6.753, 7.376], [9.351, 6.058, 8.44], [1.784, 5.644, 10.066], [8.917, 4.944, 9.525], [4.083, 9.208, 5.899], [4.328, 5.073, 10.036], [1.458, 4.203, 10.738], [9.804, 0.37, 7.133], [9.64, 7.404, 9.236], [4.896, 7.964, 5.174], [0.142, 5.61, 7.535], [4.504, 1.344, 7.897], [7.579, 9.568, 11.651], [2.76, 3.743, 11.613], [0.369, 1.413, 7.837], [4.37, 0.25, 5.475], [4.758, 7.731, 14.159], [9.456, 5.36, 5.178], [0.86, 7.612, 12.554], [3.315, 7.041, 8.48], [1.682, 8.504, 11.497], [6.351, 0.053, 11.368], [8.207, 6.273, 7.326], [3.06, 4.377, 6.233], [7.349, 2.369, 6.922], [6.405, 7.552, 18.283], [9.905, 5.264, 23.77], [6.408, 8.071, 23.825], [8.378, 10.266, 19.821], [1.159, 9.222, 23.394], [9.907, 0.014, 23.771], [8.156, 3.971, 23.399], [9.09, 8.136, 13.89], [1.157, 7.752, 22.004], [1.155, 5.228, 21.812], [2.906, 5.264, 23.765], [9.843, 3.874, 19.803], [2.712, 1.192, 15.997], [2.907, 1.388, 22.295], [1.188, 1.322, 18.226], [8.159, 9.221, 23.398], [6.404, 2.821, 23.826], [6.406, 1.385, 22.301], [1.156, 3.972, 23.393], [8.154, 2.5, 22.012], [3.035, 3.91, 19.197], [2.908, 6.638, 22.295], [8.106, 4.974, 19.65], [4.665, 10.477, 21.813], [10.239, 9.17, 19.544], [2.908, 8.074, 23.821], [4.662, 5.228, 21.814], [4.657, 3.972, 23.396], [2.872, 6.254, 20.206], [8.179, 6.163, 18.081], [1.326, 10.421, 19.714], [8.158, 7.751, 22.009], [2.929, 4.275, 16.387], [6.285, 3.826, 19.488], [8.156, 5.225, 21.815], [0.887, 5.337, 16.333], [9.618, 7.69, 18.169], [2.702, 2.576, 17.605], [4.659, 7.752, 22.007], [9.905, 1.386, 22.298], [2.878, 9.377, 19.307], [8.214, 3.505, 17.688], [9.705, 1.758, 16.277], [6.374, 6.384, 20.127], [8.156, 10.476, 21.816], [6.446, 2.284, 18.105], [6.406, 5.262, 23.772], [9.906, 1.195, 20.165], [4.934, 6.06, 17.913], [9.72, 4.439, 15.593], [1.155, 10.477, 21.811], [9.942, 2.414, 18.39], [9.91, 8.073, 23.822], [4.474, 0.071, 19.629], [4.66, 9.222, 23.396], [1.155, 2.501, 22.004], [1.144, 5.166, 19.647], [6.466, 0.971, 20.023], [5.961, 3.794, 16.543], [9.884, 6.399, 20.12], [6.408, 6.635, 22.299], [4.657, 2.502, 22.006], [9.906, 6.637, 22.297], [6.407, 0.012, 23.774], [2.908, 0.014, 23.764], [7.426, 5.854, 15.163], [2.905, 2.824, 23.819], [5.423, 9.17, 18.601], [4.549, 5.145, 19.706], [2.877, 1.247, 20.276], [9.907, 2.823, 23.823], [0.896, 6.416, 18.067], [6.131, 0.005, 14.881], [7.588, 8.32, 16.773], [4.591, 5.116, 16.299], [5.389, 3.834, 12.298], [4.497, 1.67, 18.194], [7.762, 7.664, 15.102], [4.718, 6.411, 15.052], [0.576, 7.815, 14.48], [8.263, 1.024, 18.234], [4.64, 0.706, 14.187], [6.66, 0.854, 16.447], [1.739, 6.403, 14.868], [3.577, 8.806, 14.401], [8.003, 0.016, 14.502], [10.107, 7.083, 16.058], [9.79, 9.536, 17.062], [7.334, 3.194, 14.117], [7.864, 4.183, 15.686], [0.878, 3.808, 17.799], [2.844, 0.235, 14.456], [1.166, 9.48, 14.886], [8.679, 0.29, 16.348], [6.148, 8.605, 14.553], [8.763, 9.739, 12.967]]}, "structure_after_r2SCAN": {"cell_angstrom": [10.5, 10.5, 29.0], "elements": "Si Si Si O O O O O Si O O O O O O O O O Si O Si O O O Si O O O O O Si O Si O O Si Si O Si Si Si O O O Si O O O Si O O Si O Si Si O O O O O O O O Si O O O Si Si O Si Si Hf O O Hf Hf O Hf O O O O O O Hf O Hf O Hf Hf O O Hf Hf O O O O Hf O O Hf O O O O Hf Hf Hf O Hf O O O O O Hf O O O O O Hf O Hf Hf O Hf O O O Hf O Hf O O O O O Hf O O O Ga O Ga O O Ga O Nb O O O O O O O O O Nb O Nb O Nb O Ga", "tags": "101000110010010110110100101010110101100011110110011011010001100101011000122122212221121222221212122211121121112211112121112121221111222221211121111111111111111111111111", "positions_angstrom": [[4.612, 8.2, 11.252], [5.356, 6.507, 5.793], [5.498, 1.677, 9.098], [4.18, 5.397, 5.632], [1.628, 4.806, 5.561], [1.114, 8.47, 7.727], [4.668, 2.505, 10.192], [7.751, 8.367, 19.172], [8.049, 5.33, 6.005], [6.78, 2.412, 8.458], [9.986, 0.352, 12.53], [6.089, 2.103, 5.941], [2.906, 4.525, 7.857], [1.72, 1.511, 13.373], [0.042, 10.028, 5.929], [7.844, 3.629, 11.574], [4.909, 7.237, 12.523], [6.75, 5.894, 5.2], [3.068, 5.578, 9.075], [4.954, 9.718, 11.729], [1.043, 8.726, 6.135], [5.353, 7.932, 9.817], [2.514, 9.02, 5.576], [9.442, 9.755, 8.261], [0.382, 1.984, 9.364], [4.476, 9.098, 7.479], [3.035, 7.99, 10.972], [7.927, 3.803, 6.514], [2.0, 9.931, 12.273], [8.487, 1.21, 6.71], [9.108, 3.785, 10.607], [1.07, 1.191, 10.605], [0.017, 8.71, 8.885], [-0.025, 4.146, 11.476], [3.513, 2.834, 5.92], [0.978, 0.728, 12.149], [6.719, 2.975, 12.538], [0.571, 7.324, 5.475], [4.574, 1.642, 6.293], [4.758, 7.742, 8.313], [4.265, 3.803, 11.064], [9.369, 2.374, 9.83], [6.116, 0.362, 9.766], [6.511, 1.395, 12.204], [0.358, 5.767, 5.914], [1.252, 3.325, 9.369], [0.743, 9.089, 10.248], [5.62, 6.753, 7.376], [9.351, 6.058, 8.44], [1.762, 5.654, 10.057], [8.894, 4.945, 9.513], [4.083, 9.208, 5.899], [4.302, 5.083, 10.048], [1.413, 4.215, 10.72], [9.804, 0.37, 7.133], [9.661, 7.396, 9.244], [4.896, 7.964, 5.174], [0.142, 5.61, 7.535], [4.504, 1.344, 7.897], [7.548, 9.537, 11.547], [2.711, 3.724, 11.581], [0.369, 1.413, 7.837], [4.37, 0.25, 5.475], [4.628, 7.663, 14.093], [9.456, 5.36, 5.178], [0.78, 7.636, 12.476], [3.315, 7.041, 8.48], [1.635, 8.552, 11.474], [6.313, 0.022, 11.321], [8.207, 6.273, 7.326], [3.06, 4.377, 6.233], [7.349, 2.369, 6.922], [6.211, 7.494, 18.156], [9.691, 5.215, 23.646], [6.194, 8.022, 23.701], [8.177, 10.186, 19.705], [0.944, 9.173, 23.27], [9.693, -0.036, 23.647], [7.942, 3.922, 23.275], [8.971, 8.091, 13.802], [0.943, 7.703, 21.88], [0.941, 5.178, 21.688], [2.691, 5.215, 23.641], [9.632, 3.816, 19.714], [2.581, 1.064, 15.986], [2.693, 1.339, 22.171], [0.975, 1.265, 18.12], [7.945, 9.172, 23.274], [6.19, 2.772, 23.702], [6.192, 1.336, 22.176], [0.942, 3.923, 23.269], [7.94, 2.451, 21.888], [2.852, 3.848, 19.108], [2.693, 6.589, 22.171], [7.888, 4.904, 19.534], [4.451, 10.428, 21.689], [10.036, 9.117, 19.407], [2.694, 8.025, 23.697], [4.448, 5.179, 21.69], [4.443, 3.922, 23.272], [2.662, 6.198, 20.087], [7.979, 6.074, 17.952], [1.119, 10.359, 19.592], [7.943, 7.702, 21.885], [2.747, 4.187, 16.302], [6.067, 3.768, 19.386], [7.942, 5.175, 21.691], [0.71, 5.266, 16.234], [9.422, 7.616, 18.051], [2.508, 2.499, 17.531], [4.445, 7.703, 21.883], [9.69, 1.336, 22.174], [2.678, 9.324, 19.192], [8.005, 3.434, 17.634], [9.516, 1.724, 16.18], [6.168, 6.34, 20.002], [7.942, 10.426, 21.692], [6.254, 2.199, 18.015], [6.192, 5.213, 23.648], [9.698, 1.129, 20.057], [4.728, 6.001, 17.799], [9.538, 4.362, 15.563], [0.941, 10.428, 21.687], [9.746, 2.366, 18.304], [9.696, 8.024, 23.697], [4.266, 0.012, 19.517], [4.446, 9.173, 23.272], [0.94, 2.452, 21.88], [0.947, 5.11, 19.533], [6.268, 0.918, 19.906], [5.785, 3.741, 16.456], [9.68, 6.345, 19.988], [6.194, 6.586, 22.175], [4.443, 2.453, 21.882], [9.692, 6.587, 22.173], [6.193, -0.037, 23.65], [2.694, -0.035, 23.64], [7.265, 5.793, 15.039], [2.691, 2.775, 23.695], [5.248, 9.109, 18.519], [4.35, 5.091, 19.59], [2.665, 1.199, 20.145], [9.693, 2.774, 23.699], [0.71, 6.354, 17.952], [5.977, -0.075, 14.787], [7.412, 8.24, 16.666], [4.402, 5.035, 16.197], [5.331, 3.804, 12.292], [4.314, 1.609, 18.098], [7.638, 7.593, 15.0], [4.559, 6.345, 14.98], [0.434, 7.759, 14.395], [8.083, 0.943, 18.132], [4.493, 0.662, 14.124], [6.492, 0.786, 16.35], [1.566, 6.317, 14.765], [3.452, 8.738, 14.334], [7.842, -0.039, 14.404], [9.919, 7.002, 15.945], [9.617, 9.465, 16.93], [7.242, 3.122, 14.079], [7.685, 4.142, 15.638], [0.695, 3.753, 17.727], [2.71, 0.167, 14.408], [1.042, 9.402, 14.84], [8.514, 0.244, 16.248], [6.018, 8.532, 14.468], [8.679, 9.713, 12.902]]}, "run_times": ["melt and quench of 2 cells with the learned potential PET-MAD, 64 runs (168 atoms): 3,096 to 5,842 s each on 4 vCPUs (AMD EPYC, Intel Xeon).", "r²SCAN relaxation, 127 runs (168 atoms): 116 to 860 s each on 16 vCPUs (AMD EPYC, Intel Xeon).", "HSE06 single point, 4 runs (168 atoms): 423 to 811 s each on 16 vCPUs (AMD EPYC, Intel Xeon)."]}